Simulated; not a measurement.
{"formula": "In2AlAs3", "space_group": "I-4m2", "property": "effective masses", "method": {"name": "r²SCAN+rVV10 without spin–orbit coupling or phonons, as the bare bands' conductivity masses, averaged over each edge's carriers at 300 K", "program": "The DFT code and BoltzTraP2 26.3.1", "known_error": "In our tests against HSE06 with spin–orbit coupling, r²SCAN's mean masses were 8% off for the electrons of 12 semiconductors and 13% off for the holes of nine, which were mostly too light."}, "notes": ["A carrier's mass is the harmonic mean over directions.", "The distance to the next band is the least at one k-point, among the states within 0.1 eV of the edge.", "Spin–orbit coupling on its heavy atoms can change the masses markedly.", "Spin–orbit coupling splits a degenerate valence top, and can make the holes' density-of-states mass lighter."], "caution": "The crystal's structure or ground state is in some doubt; see the notes after the results.", "structure": {"cell": {"a": 4.196, "c": 17.836}, "sites": [["In", "4e", 0, 0, 0.3374], ["Al", "2a", 0, 0, 0], ["As", "2c", 0, 0.5, 0.25], ["As", "4f", 0, 0.5, 0.5742]], "relaxed_in": "r²SCAN+rVV10", "starting_structure": "a calculated one, made by putting other elements into a structure from the Materials Project or the Crystallography Open Database and relaxing it with the learned potential PET-OMat"}, "values": {"electron_mass_mₑ": 0.068, "electron_masses_by_direction_mₑ": {"in the ab plane": 0.062, "along c": 0.084}, "electron_density_of_states_mass_mₑ": 0.064, "effective_density_of_conduction_states_at_300_K_per_cm3": 4e+17, "conduction_bottom_at": "Γ", "distance_to_the_next_conduction_band_eV": 1.1, "hole_mass_mₑ": 0.39, "hole_masses_by_direction_mₑ": {"in the ab plane": 0.36, "along c": 0.48}, "hole_density_of_states_mass_mₑ": 0.89, "effective_density_of_valence_states_at_300_K_per_cm3": 2.1e+19, "valence_top_at": "Γ", "distance_to_the_next_valence_band_eV": 0.0}, "ground_state": {"method": "r²SCAN+rVV10", "program": "dft", "energy_above_hull_meV_per_atom": 13, "magnetic_order": "none"}, "notes_on_the_results": {"notes": ["Two bands meet at the valence top.", "The remaining notes are on the crystal's structure and ground state.", "At its size, the gap in r²SCAN+rVV10 is typically 20 to 40% too narrow, by our tests, and can be under half the real one."]}, "run_times": {"this_property": ["r²SCAN+rVV10 single point with band energies, 2 runs (6 atoms, 144 k-points): 21 s (bands at 48 k-points) and 28 s (bands at 130 k-points) on 4 vCPUs (Intel Xeon).", "r²SCAN+rVV10 single point with band energies, 4 runs (6 atoms, 144 k-points): from 9 s (bands at 254 k-points) to 15 s (bands at 320 k-points) on 16 vCPUs (AMD EPYC), summing to 48 s.", "BoltzTraP2, band interpolation and Boltzmann transport (6 atoms, 4 bands, 659 irreducible k-points): 21 s on 4 vCPUs (Intel Xeon).", "Together these used 17 vCPU-minutes."]}}